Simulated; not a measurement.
{"formula": "MgHg3Te4", "space_group": "P-43m", "property": "point defect", "of": {"defect": "Hg vacancy"}, "method": {"name": "HSE06 supercell at one k-point, with the atoms held where r²SCAN+rVV10 left them after a search in PBEsol, and corrected for its size", "program": "VASP 6.6.1, with our DFT code for the band gap and the permittivities, and pydefect 0.10.1 for the correction", "known_error": "This sort of defect wasn't checked systematically, but donors' levels deeper than 0.1 eV were 0.3 eV from measured ones on average, and anion vacancies' 0.5 eV."}, "notes": ["Charges from +4 to −2 were calculated, in a supercell of 48 atoms whose images lie 11.3 Å apart. There, at one mean-value k-point, away from Γ, VASP relaxed 24 defect structures with PBEsol, and then, with r²SCAN+rVV10, the best at each charge that the defect held. A relaxation stops, often at its first step in the second functional, once it is predicted to gain under 4 meV more in the first or 8 meV in the second, and that gain is counted. One that runs out of steps may have up to 50 meV left. The size correction (after Kumagai and Oba) uses a static permittivity of 16.8, from our DFT code's perturbation theory with r²SCAN. That functional gives this crystal a direct gap of only 0.40 eV, so the permittivity is a rough one, from a coarse k-mesh that avoids the points of high symmetry.", "The remaining notes are on the crystal's structure and ground state.", "The ground state's two gaps alone don't show whether spin–orbit coupling has inverted the bands.", "With spin–orbit coupling a gap in r²SCAN+rVV10 is usually too narrow, unless the bands are inverted, so it needn't be nearer the real one than the gap without."], "caution": "Some of these results are doubtful; see the notes after them.", "values": {"host_band_gap_eV": 0.77, "stable_charges": [2, 0, -2], "further_charges_may_be_stable": true, "transition_levels": [{"charges": "+2/0", "above_valence_band_eV": 0.12, "below_conduction_band_eV": 0.65}, {"charges": "0/-2", "above_valence_band_eV": 0.4, "below_conduction_band_eV": 0.37}]}, "structure": {"cell": {"a": 6.504}, "sites": [["Mg", "1a", 0, 0, 0], ["Hg", "3c", 0, 0.5, 0.5], ["Te", "4e", 0.2473, 0.2473, 0.2473]], "relaxed_in": "r²SCAN+rVV10", "starting_structure": "a calculated one, made by putting other elements into a structure from the Materials Project or the Crystallography Open Database and relaxing it with the learned potential PET-OMat"}, "ground_state": {"method": "r²SCAN+rVV10", "program": "our DFT code", "energy_above_hull_meV_per_atom": 13, "magnetic_order": "none"}, "notes_on_the_results": {"notes": ["VASP then ran HSE06 on six of the defect's structures and on the perfect cell, with the atoms held. Those are the states that were stable in r²SCAN or might become so, and the hybrid hasn't tested any other charge. The valence-band top is the perfect cell's highest level, moved by r²SCAN's step from its k-point to the true top, and the gap of 0.8 eV is HSE06's by our DFT code. These values leave out spin–orbit coupling, which narrows the ground state's gap by 0.24 eV.", "As the Fermi level rises through the gap, the defect's charge goes from +2 to 0, then −2. (+2/0) lies 0.12 eV above the valence-band top and 0.65 eV below the conduction-band bottom. It takes more than one electron at once, and there the charge +1 lies at most 0.12 eV higher (which is what a free hole adds to the charge of 0), so the size of any negative U isn't known. (0/−2) lies 0.40 eV above the valence-band top and 0.37 eV below the conduction-band bottom. It takes more than one electron at once (negative U), and there the charge −1 lies 0.28 eV higher.", "Counting from the valence-band top, the study from r²SCAN+rVV10's energies, in the same gap, has (+2/0) at 0.02 eV; (0/−2) at 0.24 eV.", "At a charge of −2, its 4 nearest Te (at first 2.83 Å away) move about 0.35 Å inwards. At a charge of 0, its 4 nearest Te (at first 2.83 Å away) move by 0.3 to 0.7 Å inwards, and two Te have formed a bond of 2.82 Å. At a charge of +2, one Te atom nearby moves 2.5 Å, into the empty site, and then has 2 Te at 2.79 Å and 1 Mg at 3.34 Å.", "At a charge of 0 or above, the vacancy's holes can bond the anions around it in many ways. So further starting structures brought those anions together, or moved one towards the empty site. The most promising new structures, if any, were also relaxed in r²SCAN+rVV10, and count where it finds them clearly lower. A still lower one isn't ruled out. That near the valence-band top, and at so high a charge, (+2/0) may not lie in the gap at all, given the error of the correction for the cell's size.", "At a charge of +2 it has in effect become Te on Hg's site beside a vacancy of Te. No barrier to that change was calculated, so a plain vacancy may persist, with other levels. Only the nearest neighbours are listed, so longer bonds may be left out.", "Another form of this crystal is 1 meV per atom lower, so this one may be unstable to a distortion that this supercell can't hold.", "The remaining notes are on the crystal's structure and ground state.", "In r²SCAN+rVV10, a gap as narrow as this crystal's is often half the real one, or less."]}, "run_times": {"this_property": ["Our DFT code, r²SCAN single point, 2 runs (8 atoms): 5 s (32 k-points) and 10 s (128 k-points) on 4 vCPUs (Intel Xeon 6975P-C).", "Our DFT code, r²SCAN single point with band energies, 3 runs (8 atoms, 5×5×5 k-mesh): from 7 s (bands at 4 k-points) to 26 s (bands at 36 k-points) on 4 vCPUs, summing to 45 s.", "Our DFT code, HSE06 single point with band energies (8 atoms, 54 k-points, bands at 1 k-point): 41 s on 16 vCPUs (AMD EPYC).", "Our DFT code, r²SCAN DFPT permittivity and Born charges with their ground state (8 atoms, 32 k-points): 5.0 min on 4 vCPUs (Intel Xeon 6975P-C).", "Our DFT code, r²SCAN DFPT Γ-point phonons with their ground state (8 atoms, 32 k-points): 13 min on 4 vCPUs (Intel Xeon 6975P-C).", "pydefect, finite-size charge corrections, 33 runs: 2 to 4 s each on 4 vCPUs, summing to 81 s.", "Its runs, timed or not, include those on the perfect crystal, and the semilocal search for the defect's structures."]}}